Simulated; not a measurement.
{"formula": "PbCdMnCl6", "space_group": "P-31c", "property": "effective masses", "method": {"name": "r²SCAN+U+rVV10 without spin–orbit coupling or phonons, as the bare bands' conductivity masses, averaged over each edge's carriers at 300 K", "program": "The DFT code and BoltzTraP2 26.3.1", "known_error": "We have no test on magnets, whose masses depend strongly on the functional and the U."}, "notes": ["A carrier's mass is the harmonic mean over directions.", "The distance to the next band is the least at one k-point, among the states within 0.1 eV of the edge.", "Spin–orbit coupling on its heavy atoms can change the masses markedly.", "The moments are held in their order, which a real crystal may have lost at 300 K. Another order, even of nearly the same energy, can halve or double a heavy mass.", "These masses can depend strongly on the U, and with the same U two codes differed by a quarter in one of our tests. Real carriers in such a crystal may hop as small polarons, which are left out.", "Coordinates of k are in the reciprocal axes of the conventional cell.", "The remaining notes are on the crystal's structure and ground state.", "In our tests on five chlorides and bromides, the gap in r²SCAN with a U was up to 1.5 eV too narrow.", "With spin–orbit coupling a gap in r²SCAN+U+rVV10 is usually too narrow, so it needn't be nearer the real one than the gap without.", "r²SCAN+U+rVV10 can choose the wrong magnetic order, or give one to a crystal that really has none."], "values": {"electron_mass_mₑ": 1.1, "electron_masses_by_direction_mₑ": {"in the ab plane": 1.2, "along c": 1.0}, "electron_density_of_states_mass_mₑ": 3.1, "effective_density_of_conduction_states_at_300_K_per_cm3": 1.4e+20, "conduction_bottom_at": "Γ", "distance_to_the_next_conduction_band_of_its_spin_eV": 0.1, "hole_mass_mₑ": 2.4, "hole_masses_by_direction_mₑ": {"in the ab plane": 2.1, "along c": 3.2}, "hole_density_of_states_mass_mₑ": 3.1, "effective_density_of_valence_states_at_300_K_per_cm3": 1.4e+20, "valence_top_at": "near k = (0.33, 0.33, 0.33)", "distance_to_the_next_valence_band_of_its_spin_eV": 0.22}, "structure": {"cell": {"a": 6.637, "c": 12.324}, "sites": [["Pb", "2b", 0, 0, 0], ["Cd", "2c", "1/3", "2/3", 0.25], ["Mn", "2d", "2/3", "1/3", 0.25], ["Cl", "12i", 0.0098, 0.3656, 0.6318]], "relaxed_in": "r²SCAN+U+rVV10 (U = 1.7 eV on Mn)", "starting_structure": "a calculated one from the Alexandria database"}, "ground_state": {"method": "r²SCAN+U+rVV10", "program": "dft", "energy_above_hull_meV_per_atom": 23, "magnetic_order": "antiferromagnetic"}, "run_times": {"this_property": ["r²SCAN+U+rVV10 single point with band energies, 6 runs (18 atoms, 108 k-points, spin-polarised): from 17 s (bands at 1 k-point) to 3.8 min (bands at 320 k-points) on 16 vCPUs (Intel Xeon), summing to 12 min.", "BoltzTraP2, band interpolation and Boltzmann transport (18 atoms, 10 bands, 401 irreducible k-points): 4 s on 4 vCPUs (AMD EPYC).", "Together these used 3.1 vCPU-hours."]}}